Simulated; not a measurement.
{"formula": "Nb4V2C3S3", "space_group": "C2/c", "property": "magnetic ground state among collinear orders", "method": {"name": "r²SCAN", "program": "dft", "known_error": "On metals of V to Ni other than oxides and halides in our tests, it told rightly whether a magnet has a net moment or is an antiferromagnet in 82 of 96, made strong magnets' net moments 14% too large on average, and gave moments to 13 of 22 that have no magnetic order. Its competing phases and elements may have used any of our builds. Put on one zero, their energies agreed within 0.13 meV per atom in nine of ten, but about one magnetic run in fifty ended in another state."}, "notes": ["The moments are spins alone, and a site's is that within a sphere whose radius is about 0.4 of its atom's shortest bond.", "A label such as Nb1 counts that element's sites, in the structure's order.", "Plain r²SCAN's moments in the antiferromagnetic metals that we tested were about right where the measured ones are large, but 1 to 2 μB too high where those are about 2 μB or less. Plain r²SCAN also gives moments, small or large, to many metals that have no magnetic order."], "caution": "Some of these results are doubtful; see the notes after them.", "values": {"magnetic_order": "antiferromagnetic", "kind_of_order_is_decided_in_this_method": true, "net_moment_μB_per_formula_unit": 0.0, "site_moments_μB": {"Nb1": [0.04, -0.04], "Nb2": [0.04, -0.04], "V": [1.05, -1.05]}, "list_of_orders": [{"order": "the ground state's order (spins opposed in all of the V–V pairs at 2.74 Å, none at 3.67 Å and all at 4.26 Å)", "energy_meV_per_magnetic_atom": -14.6}, {"order": "spins opposed in none of the V–V pairs at 2.74 Å, none at 3.67 Å and all at 4.26 Å (0.8 μB on V)", "energy_meV_per_magnetic_atom": -9.5}, {"order": "parallel spins (0.8 μB on V)", "energy_meV_per_magnetic_atom": 0}, {"order": "spins opposed in all of the V–V pairs at 2.74 Å, none at 3.67 Å and none at 4.26 Å (0.8 μB on V)", "energy_meV_per_magnetic_atom": 8.6}]}, "structure": {"cell": {"a": 9.805, "b": 5.667, "c": 11.784, "beta": 106.07}, "sites": [["Nb", "8f", 0.1149, 0.0829, 0.0967], ["Nb", "8f", 0.218, 0.0847, 0.4033], ["V", "8f", 0.0544, 0.4161, 0.9115], ["C", "4c", 0.25, 0.25, 0], ["C", "8f", 0.0804, 0.2589, 0.5], ["S", "4e", 0, 0.9006, 0.25], ["S", "8f", 0.1587, 0.4246, 0.2498]], "relaxed_in": "r²SCAN", "starting_structure": "a calculated one from the Open Quantum Materials Database"}, "ground_state": {"method": "r²SCAN", "program": "dft", "energy_above_hull_meV_per_atom": 89}, "notes_on_the_results": {"notes": ["By their coarse meshes of k-points, the list's energies can be several meV off.", "Spins are opposed in all of the V–V pairs at 2.76 Å and in none at 3.66 Å. The spins form (001) layers 2.0 to 3.7 Å apart, two up and two down.", "This is the lowest state found from 12 collinear starts. The list's distances and energies, per V, are from rougher runs with fewer k-points, on the structure relaxed from parallel spins. With the two compared states relaxed and with the full k-points, this state lies 18.3 meV per V below parallel spins. The list leaves out further states, from +8.6 up."]}}